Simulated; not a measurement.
{"formula": "Ca2CuO3", "space_group": "Immm", "property": "sound speeds, the Debye temperature, and rough estimates of the thermal conductivity", "method": {"name": "Christoffel's equation for sound, starting from the crystal as relaxed in r²SCAN+D3", "program": "dft", "run_in": "r²SCAN+D3", "by_quantity": ["Debye temperature, longitudinal speed of sound, transverse speed of sound: r²SCAN+D3, from the elastic constants"], "in_general": "The elastic constants, from strained cells in the ground state's own method, give the speeds and the Debye temperature. Cahill's model gives the conductivity of a glass, and Slack's formula a rough one for the crystal, with no scattering calculated and the anharmonicity guessed from Poisson's ratio. In our test on 51 measured crystals, with r²SCAN's elastic constants, Slack's was typically off by a factor of 2.6, either way. The ground state's own program gives the stresses. Our own scripts fit the elastic constants to them, and apply the published formulas."}, "structure": {"cell": {"a": 3.223, "b": 3.76, "c": 12.101}, "sites": [["Ca", "4i", 0, 0, 0.3503], ["Cu", "2a", 0, 0, 0], ["O", "2d", 0.5, 0, 0.5], ["O", "4i", 0, 0, 0.1605]], "relaxed_in": "r²SCAN+D3", "starting_structure": "a measured one from the Crystallography Open Database"}, "values": {"longitudinal_sound_speed_of_a_polycrystal_in_km/s": 7.25, "shear_sound_speed_of_a_polycrystal_in_km/s": 4.13, "Debye_mean_of_the_sound_speeds_in_km/s": 4.51, "highest_sound_speed_in_any_direction_in_km/s": 8.61, "lowest_sound_speed_in_any_direction_in_km/s": 3.28, "acoustic_impedance_of_a_polycrystal_in_MRayl": 31.5, "Debye_temperature_from_the_elastic_constants_in_K": 583, "least_lattice_thermal_conductivity_at_300_K_by_Cahill's_model_in_W/(m_K)": 1.29, "lattice_thermal_conductivity_at_300_K_by_Slack's_formula_in_W/(m_K)": 19.6}, "notes_on_the_results": {"notes": ["Sound, from the elastic constants by the DFT code's r²SCAN+D3: in a polycrystal 7.25 km/s lengthwise and 4.13 in shear, from a bulk modulus of 129 GPa, a shear modulus of 74.2 GPa and a density of 4.34 g/cm³. Its acoustic impedance is 31.5 MRayl.", "The three waves' speeds in km/s are 6.75, 3.38 and 3.28 along a; 8.23, 5.13 and 3.28 along b; 8.14, 5.13 and 3.38 along c. Over all directions they range from 3.28 to 8.61.", "Debye temperature: 583 K, from a mean speed of 4.51 km/s, which is over the single crystal's directions and weights the slowest waves most.", "Cahill's model gives 1.29 W/(m K) at 300 K for the conductivity that its lattice would have as a glass, which is roughly the least that it could have.", "Slack's formula gives 20 W/(m K) at 300 K, for 6 atoms in the primitive cell and a Grüneisen parameter of 1.55, which is only guessed from Poisson's ratio, 0.26. No scattering of phonons was calculated."]}, "run_times": {"this_calculation": ["r²SCAN+D3 relaxation in a fixed cell for the elastic constants, 9 runs (12 atoms, 135 k-points, spin-polarised): from 7 s (3 steps) to 42 s (4 steps) on 16 vCPUs, summing to 2.0 min."]}}